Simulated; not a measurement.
{"step": "CH* → C* + H*", "face": "Mo(321)", "about": "Part of a network of reactions for the thermal atomic layer deposition of Mo on itself. The slab was cut from the crystal at rev-vdW-DF2's lattice (a = 3.149 Å), and is 8.2 Å thick, with its lowest 45% of atoms held. It has narrow (110) terraces, between close-packed steps. In rev-vdW-DF2's tests of this slab with Cl, CO and an adatom, a finer k-mesh than the energies' moved an energy of adsorption by up to 0.02 eV (0.9%), a wider cell (where the site was the same) by 0.010 eV (0.5%), and more held layers by 0.007 eV (0.4%), where the percentages are of those energies' mean size.", "method": "Plane-wave PAW DFT in our DFT code. rev-vdW-DF2 made the structures and vibrations, from starts that learned potentials proposed, and r²SCAN+rVV10, optB88-vdW and RPBE are single points on those structures. optB88-vdW is close kin to rev-vdW-DF2, so their agreement shows little, and RPBE has no dispersion, so it binds large fragments too weakly. A star marks what is adsorbed. Each fragment is alone in its cell on a clean face, where a film that grows is crowded and rough. Energies are electronic, with no zero-point energy unless they say so. The slab is Mo66, with its lowest 30 atoms held, in a cell of 1.11 nm² by 22.5 Å, with a dipole correction. Its k-mesh is 2×2 shifted for structures and 3×3 for energies, which are extrapolated from a Gaussian smearing of 0.2 eV. Each energy had a search for lower electronic states. rev-vdW-DF2's also tested for a magnet, and the other methods have spin only where it found one. Wavenumbers are with the slab held still, so by the reduced mass the stretch of a bond to one of its atoms is too low, by up to about half where that atom is much the lighter. Reactants and products are each at their lowest found, and apart, from runs that aren't among those timed here. Atoms count as bonded within 1.22 times the sum of their covalent radii plus 0.1 Å, and hollows of different stacking aren't told apart.", "search": "The learned potential PET-MAD began 18 scans and 40 guesses with the bonds half made, and refined the lowest, which it also tried at 24 other places. Another learned potential climbed from 32 copies of the lowest tops. DFT tried 3 of the lowest paths, and a lower one may exist. Moves between sites and conformers are taken to be faster than the step. One calculator jumped between all these structures, which is the likely cause of any warning on its trajectory's energy.", "known_errors": ["Against 15 barriers of small molecules on Ru, Rh, Ir and NiAl, derived from measurements (three are those of functionals that match molecular beams, one of them RPBE), the mean absolute error was 0.41 eV (46% of the mean size) in rev-vdW-DF2, 0.50 (55%) in r²SCAN+rVV10, 0.35 (39%) in optB88-vdW and 0.16 (18%) in RPBE. On average rev-vdW-DF2 put the 7 from the gas 0.56 eV (77%) too low, the 5 splittings on the surface 0.29 eV (31%) too low and the 3 recombinations 0.28 eV (22%) too high. In rev-vdW-DF2, 29 differences between them of over 0.2 eV (0.87 on average) were 58% off, and 86% had the right sign. So rev-vdW-DF2 missed our pass mark (0.2 eV and 25%, with differences under 50% off and 85% right in sign). RPBE met it. Trends between faces are barely tested. No measured case had a halogen, a precursor or a large ligand, or was on Mo or a silicide.", "A random 162 steps were searched again on PET-MAD alone, about three times as hard and from another seed. In rev-vdW-DF2 its top was over 0.1 eV lower (about 14% of a typical barrier) in 24, and that much higher in 11. Only 10 of the lower ones were converged saddles that lead to the products, and those were at most 0.5 eV lower.", "As a test of the program alone, VASP made r²SCAN+rVV10 single points on the same structures for 1099 steps of smaller fragments without spin. Its barriers differed from our DFT code's by a mean 0.004 eV (0.6% of their mean size), and by at most 0.03."], "outcome": "The top is a saddle that was converged on DFT's forces, with a negative curvature along its mode. DFT relaxations from its two sides gave the structures before and after it. Those could stop at 0.05 eV/Å, so either may be a shelf and no true minimum.", "top_above_the_reactants_eV": {"rev-vdW-DF2": 0.76, "r²SCAN+rVV10": 0.78, "optB88-vdW": 0.8, "RPBE": 0.76, "range": "0.04 eV, 5% of their mean size (0.04 eV without RPBE)"}, "reaction_energy_eV": {"rev-vdW-DF2": -0.18, "r²SCAN+rVV10": -0.26, "optB88-vdW": -0.19, "RPBE": -0.2, "range": "0.08 eV, 39% of their mean size (0.08 eV without RPBE)", "signs": "agree"}, "rates": {"about": "By transition-state theory, at kT/h over the highest in free energy of the top and the two sides, with no tunnelling, diffusion or count of equivalent paths. Where two fragments meet, a constant is per site, and is to be multiplied by both coverages. The adsorbate's atoms vibrate harmonically on a rigid slab, with imaginary modes and those under 50 cm⁻¹ raised to that, which understates the entropy of what is loosely bound.", "°C": [200, 300, 400], "forward": {"rev-vdW-DF2_zero_point_change_to_the_top_eV": -0.12, "rev-vdW-DF2_prefactor_over_the_top_at_300_°C_per_s": "7.7e+12", "log10_rate_constant_per_s": {"rev-vdW-DF2": [6.0, 7.2, 8.1], "r²SCAN+rVV10": [5.8, 7.1, 8.0], "optB88-vdW": [5.6, 6.9, 7.9], "RPBE": [6.0, 7.2, 8.1], "range": [0.4, 0.3, 0.2], "range_without_RPBE": [0.4, 0.3, 0.2]}}, "backward": {"rev-vdW-DF2_zero_point_change_to_the_top_eV": -0.05, "rev-vdW-DF2_prefactor_over_the_top_at_300_°C_per_s": "9.7e+12", "log10_rate_constant_per_s": {"rev-vdW-DF2": [3.5, 5.2, 6.4], "r²SCAN+rVV10": [2.5, 4.4, 5.7], "optB88-vdW": [3.0, 4.8, 6.1], "RPBE": [3.2, 5.0, 6.2], "range": [1.0, 0.8, 0.7], "range_without_RPBE": [1.0, 0.8, 0.7]}}}, "in_rev-vdW-DF2": {"apart": {"CH*": "C to 4 Mo", "C*": "C to 4 Mo", "H*": "H to 2 Mo"}, "along_the_path": {"before": {"eV_against_the_top_on_the_structures_mesh": -0.78, "parting_C1–H2_Å": 1.11, "bonded": "C to 4 Mo"}, "top": {"eV_against_the_top_on_the_structures_mesh": 0.0, "parting_C1–H2_Å": 1.55, "bonded": "C to 4 Mo; H to 1 Mo"}, "after": {"eV_against_the_top_on_the_structures_mesh": -0.86, "parting_C1–H2_Å": 2.87, "bonded": "C to 4 Mo; H to 2 Mo"}}, "at_the_top": {"bonds_to_the_slab_Å": {"C1–Mo(s)": [2.11, 2.12, 2.12, 2.19], "H2–Mo(s)": [1.85]}, "bader_charge_e": -1.24, "bader_charges_e": {"C1": -1.07, "H2": -0.17}, "work_function_eV": {"clean": 4.45, "with_it": 4.54}, "d_band_centre_of_the_bonded_atoms_when_clean_eV": -0.2, "largest_move_of_a_slab_atom_Å": 0.25, "wavenumbers_cm-1": "1167i 357 449 481 493 1467", "structure_Å": "C1 0.00 0.00 0.04; H2 -1.11 -0.24 1.09; Mo(s) -1.23 0.71 -1.53; Mo(s) 0.89 -1.28 -1.50; Mo(s) 1.64 1.15 -0.64; Mo(s) -1.15 -1.78 0.06"}}, "run_times": ["a search for a fragment's poses with the learned potential PET-MAD (68 atoms): 84 s on 16 vCPUs (Intel Xeon).", "a search for a step's saddles with the learned potential PET-MAD (68 atoms): 227 s on 16 vCPUs (AMD EPYC).", "rev-vdW-DF2 search for a saddle and its ends in our DFT code, with the learned potential PET-MAD choosing the steps, 2 runs (68 atoms): 361 to 531 s each on 16 vCPUs (AMD EPYC).", "rev-vdW-DF2 relaxation of a slab in our DFT code (66 atoms): 29 s on 16 vCPUs (AMD EPYC).", "rev-vdW-DF2 single point on a slab in our DFT code, with a search for lower electronic states, 3 runs (66 to 68 atoms): 15 to 290 s each on 16 vCPUs (AMD EPYC).", "r²SCAN+rVV10 single point on a slab in our DFT code, with a search for lower electronic states, 2 runs (66 to 68 atoms): 109 to 196 s each on 16 vCPUs (AMD EPYC, Intel Xeon).", "optB88-vdW single point on a slab in our DFT code, with a search for lower electronic states, 2 runs (66 to 68 atoms): 31 to 72 s each on 16 vCPUs (AMD EPYC, Intel Xeon).", "RPBE single point on a slab in our DFT code, with a search for lower electronic states, 2 runs (66 to 68 atoms): 29 to 36 s each on 16 vCPUs (AMD EPYC).", "searches for saddles and their ends with a learned potential, and not DFT (68 atoms): 14 s on one shared H100.", "rev-vdW-DF2 force constants of an adsorbate by finite differences in our DFT code (68 atoms): 141 s on 16 vCPUs (AMD EPYC)."]}